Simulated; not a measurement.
{"formula": "GaAlAs2", "space_group": "I-42d", "property": "band gap under pressure", "method": {"name": "r²SCAN, from cells of slightly less and more volume with the shape and atoms relaxed, at 0 K", "program": "dft", "known_error": "In our tests of r²SCAN on nine mostly stiff crystals without moments, the gap's dE/d ln V was on average 1.0 eV from the measured one and its dE/dP 7 meV per GPa, though a soft crystal's error per GPa can be many times that."}, "notes": ["The remaining notes are on the crystal's structure and ground state.", "The gap in r²SCAN is typically 20 to 30% too narrow, by our tests."], "caution": "Some of these results are doubtful; see the notes after them.", "values": {"gap_slope_with_pressure_meV_per_GPa": null, "gap_slope_with_log_volume_eV": null, "least_direct_gap_slope_with_log_volume_eV": null, "hydrostatic_bulk_modulus_GPa": 74.3}, "structure": {"cell": {"a": 5.672, "c": 11.349}, "sites": [["Ga", "4a", 0, 0, 0], ["Al", "4b", 0, 0, 0.5], ["As", "8d", 0.2501, 0.25, 0.125]], "relaxed_in": "r²SCAN", "starting_structure": "a calculated one from the Alexandria database"}, "ground_state": {"method": "r²SCAN", "program": "dft", "energy_above_hull_meV_per_atom": 4, "band_gap_eV": 1.79, "magnetic_order": "none"}, "notes_on_the_results": {"notes": ["With 2% less and more volume (steps of 0.02 in ln V), and the shape and atoms relaxed, the pressure changes by +1.55 and −1.42 GPa, which is a bulk modulus of 74.3 GPa. Each 1% of volume changes a by 0.34% and c by 0.33%.", "The r²SCAN gap changes by −32 meV when squeezed and by −156 meV when stretched. Those make no single slope. The squeezed side alone gives a dE/d ln V of 1.59 eV and the stretched side −7.82, and neither counts as a result.", "The least direct gap changes by −32 meV when squeezed and by −156 meV when stretched. Those make no single slope. The squeezed side alone gives a dE/d ln V of 1.59 eV and the stretched side −7.82, and neither counts as a result."]}, "run_times": {"this_property": ["r²SCAN relaxation in a fixed cell, 5 runs (8 atoms, 200 k-points): from 10 s (1 step) to 21 s (2 steps) on 4 vCPUs (AMD EPYC), summing to 63 s.", "r²SCAN single point with band energies, 3 runs (8 atoms, 75 k-points, bands at 37 k-points): 10 to 11 s each on 4 vCPUs (AMD EPYC), summing to 32 s.", "Together these used 6.3 vCPU-minutes."]}}